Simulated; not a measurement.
{"series": "Grain boundaries in Au (fcc): the misorientation of the (310) twin, on other planes through [001]", "what_changes": "the plane's inclination to (310)", "about": "These values are gathered from the members' own records, and the series may have further members that aren't given here. A pair of members is compared in the methods that have both. The methods disagree on it if two put it in opposite orders, each by more than any stated margin, and it's otherwise too close to tell if one is within that margin. Signs are counted likewise. A percentage is null where the mean size is within the margin. Agreement between methods doesn't show that they're right.", "quantities": [{"quantity": "the boundary's energy, in J/m²", "methods_and_checks": ["DFT at 0 K in the DFT code, on the lowest form that a search with potentials found, but for any that was set aside. r²SCAN relaxed it, and PBEsol and RPBE are single points, scaled to their own bulk volumes. The parted faces keep the boundary's repeat, with no larger reconstruction, and may keep part of the boundary. This sort missed its lab check, of clean boundaries in metals. The median of three of our higher-energy boundaries stood for a polycrystal. The energies were measured hot, and ours are at 0 K. Works of separation are unchecked."], "members": [{"member": "0.0°, Σ5 (310)[001] symmetric tilt boundary", "r²SCAN": 0.393, "PBEsol": 0.541, "RPBE": 0.33}, {"member": "18.4°, Σ5 (430)/(100)[001] asymmetric tilt boundary", "r²SCAN": 0.388, "PBEsol": 0.533, "RPBE": 0.321}, {"member": "45.0°, Σ5 (210)[001] symmetric tilt boundary", "r²SCAN": 0.393, "PBEsol": 0.555, "RPBE": 0.324}], "agreement": {"margin": 0.02, "all methods": {"on_each_member's_sign": {"agree": 3, "disagree": 0}, "on_each_pair's_order": {"agree": 0, "disagree": 0, "too_close_to_tell": 3}}, "PBEsol against r²SCAN": {"on_each_member's_sign": {"agree": 3, "disagree": 0}, "on_each_pair's_order": {"agree": 0, "disagree": 0, "too_close_to_tell": 3}, "mean_difference": 0.152, "mean_absolute_difference_as_percent_of_the_mean_size": 38.8, "mean_absolute_difference_in_changes_between_members_as_percent_of_their_mean_size": null}, "RPBE against r²SCAN": {"on_each_member's_sign": {"agree": 3, "disagree": 0}, "on_each_pair's_order": {"agree": 0, "disagree": 0, "too_close_to_tell": 3}, "mean_difference": -0.0663, "mean_absolute_difference_as_percent_of_the_mean_size": 17.0, "mean_absolute_difference_in_changes_between_members_as_percent_of_their_mean_size": null}}}, {"quantity": "the work of separation, in J/m²", "methods_and_checks": ["DFT at 0 K in the DFT code, on the lowest form that a search with potentials found, but for any that was set aside. r²SCAN relaxed it, and PBEsol and RPBE are single points, scaled to their own bulk volumes. The parted faces keep the boundary's repeat, with no larger reconstruction, and may keep part of the boundary. This sort missed its lab check, of clean boundaries in metals. The median of three of our higher-energy boundaries stood for a polycrystal. The energies were measured hot, and ours are at 0 K. Works of separation are unchecked."], "members": [{"member": "0.0°, Σ5 (310)[001] symmetric tilt boundary", "r²SCAN": 1.78, "PBEsol": 2.0, "RPBE": 1.02}, {"member": "18.4°, Σ5 (430)/(100)[001] asymmetric tilt boundary", "r²SCAN": 1.66, "PBEsol": 1.88, "RPBE": 0.94}, {"member": "45.0°, Σ5 (210)[001] symmetric tilt boundary", "r²SCAN": 1.65, "PBEsol": 1.88, "RPBE": 0.92}], "agreement": {"margin": 0.04, "all methods": {"on_each_member's_sign": {"agree": 3, "disagree": 0}, "on_each_pair's_order": {"agree": 2, "disagree": 0, "too_close_to_tell": 1}}, "PBEsol against r²SCAN": {"on_each_member's_sign": {"agree": 3, "disagree": 0}, "on_each_pair's_order": {"agree": 2, "disagree": 0, "too_close_to_tell": 1}, "mean_difference": 0.223, "mean_absolute_difference_as_percent_of_the_mean_size": 13.2, "mean_absolute_difference_in_changes_between_members_as_percent_of_their_mean_size": 7.7}, "RPBE against r²SCAN": {"on_each_member's_sign": {"agree": 3, "disagree": 0}, "on_each_pair's_order": {"agree": 2, "disagree": 0, "too_close_to_tell": 1}, "mean_difference": -0.737, "mean_absolute_difference_as_percent_of_the_mean_size": 43.4, "mean_absolute_difference_in_changes_between_members_as_percent_of_their_mean_size": 30.8}}}, {"quantity": "the excess volume, in Å³/Å²", "methods_and_checks": ["DFT at 0 K in the DFT code, on the lowest form that a search with potentials found, but for any that was set aside. r²SCAN relaxed it, and PBEsol and RPBE are single points, scaled to their own bulk volumes. The parted faces keep the boundary's repeat, with no larger reconstruction, and may keep part of the boundary. This sort missed its lab check, of clean boundaries in metals. The median of three of our higher-energy boundaries stood for a polycrystal. The energies were measured hot, and ours are at 0 K. Works of separation are unchecked."], "members": [{"member": "0.0°, Σ5 (310)[001] symmetric tilt boundary", "r²SCAN": 0.33}, {"member": "18.4°, Σ5 (430)/(100)[001] asymmetric tilt boundary", "r²SCAN": 0.38}, {"member": "45.0°, Σ5 (210)[001] symmetric tilt boundary", "r²SCAN": 0.35}]}]}